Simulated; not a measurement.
{"molecule": "Ti(NEtMe)", "what": "The cross section and rate for the ionisation of (ethylmethylamido)titanium by electrons, with its polarisability, in the gas", "formula": "C3H8NTi", "ligands": {"NEtMe": "ethylmethylamido"}, "about": "Each species is calculated as one molecule in vacuum, in its lowest form found. Molecules are chosen to fill series, and some have never been made.", "series": ["The ions of M(NEtMe), in the gas", "The ions of TiX, in the gas", "The ions of TiClₙ(NEtMe), in the gas", "The ions of Ti(NEtMe)ₙ, in the gas"], "method": {"structure": "The lowest form found of the neutral, a quartet, from starts that the learned potential OrbMol-v2 proposed. It was relaxed in ωB97X-D3(BJ), in PySCF.", "cross_section": "The binary-encounter-Bethe (BEB) model of Kim and Rudd (Phys. Rev. A 50, 3954), a formula with no fitted constant, on the binding and kinetic energies of Hartree–Fock orbitals from PySCF 2.15.1. Those are in def2-TZVP. The level with the largest share (95%) of the orbital that ωB97X-D3(BJ)'s ion lacks is moved to ωB97M-V's vertical ionisation energy, as is any that lies above that, and the others keep Hartree–Fock's energies, which are often too deep. The rates depend strongly on those levels, so they're rougher than the peak. It's the total over all the ions that a collision gives, but leaves out excitation followed by autoionisation. Orbitals of like energies are listed together. Atoms beyond Ne have that basis uncontracted, and SBKJC core potentials, after Huo and Kim (Chem. Phys. Lett. 319, 576). Ionisation from those cores is left out.", "on_G₀W₀'s_levels": "The same sum, on ωB97X-D3(BJ)'s orbitals in that basis, with their binding energies from PySCF's G₀W₀ (density-fitted, by analytic continuation), and with no level moved. Each estimates a band of the photoelectron spectrum, without spin–orbit coupling, though beyond about 20 eV a real band often breaks up into satellites. Levels that DFT puts deeper than 40 eV only keep DFT's energies, and are marked so. A level's make-up is Löwdin's, in the free atoms' orbitals. Each spin has levels of its own, which only roughly stand for the ion's multiplets.", "dipole_and_polarisability": "ωB97M-V without its VV10 term, in PySCF, with all electrons in x2c-TZVPPall and diffuse functions. The polarisability is the electronic part alone, from the dipole in small static fields."}, "checks_against_measurements": ["On 1 measured peak cross section of a transition metal's compound, BEB on Hartree–Fock's levels is off by 0.30 Å² (2.0%), but that is too few to judge. BEB on G₀W₀'s levels is off by 9.7%.", "The rates, and the cross sections away from the peak, aren't checked.", "On 23 measured first photoelectron bands of transition metals' compounds (mostly closed shells), G₀W₀ is off by a mean of 0.25 eV (2.6%) and at most 0.7 eV, which passes the limit of 5% that was set beforehand. Their deeper levels aren't checked.", "On 16 measured polarisabilities (of hydrides, halides, three metallocenes and OsO4), ωB97M-V is off by a mean of 0.31 Å³ (3.6%), which passes the limit of 6% that was set beforehand, as do its trends. It had no case like this one, so this counts as unchecked."], "doubts": ["Some of these results are doubtful; see the notes after them."], "vertical_ionisation_energy_eV": {"ωB97M-V": 5.82, "PBE0-D3(BJ)": 5.94, "r²SCAN-D4": 5.98, "B2GP-PLYP-D3(BJ)": 5.86, "CCSD(T)": 5.96}, "Hartree–Fock_orbitals_[binding_eV,kinetic_eV,electrons]": [[6.1, 10.5, 1, "moved to the ionisation energy"], [8.5, 38.9, 1], [8.8, 40.0, 1], [10.0, 98.5, 1], [10.3, 93.8, 1], [11.6, 44.2, 1], [11.9, 48.4, 1], [13.1, 38.1, 2], [13.2, 28.5, 2], [14.2, 30.7, 2], [15.2, 26.3, 2], [16.0, 30.2, 2], [16.5, 31.0, 2], [16.9, 24.3, 2], [21.3, 37.6, 2], [23.7, 37.8, 2], [27.2, 36.8, 2], [31.4, 45.8, 2], [45.5, 64.6, 3], [50.0, 64.7, 3], [75.8, 36.6, 1], [79.6, 36.7, 1], [305.6, 436.0, 6], [421.5, 601.9, 2]], "BEB_cross_section_Å²": {"8 eV": 0.984, "10 eV": 1.91, "12 eV": 2.87, "15 eV": 4.46, "20 eV": 7.49, "30 eV": 11.6, "50 eV": 14.6, "70 eV": 15.1, "100 eV": 14.6, "200 eV": 11.5, "500 eV": 6.73, "1000 eV": 4.09}, "its_peak": {"eV": 68, "Å²": 15.1}, "BEB_rate_coefficient_for_Maxwellian_electrons_m³_per_s": {"kT = 2 eV": {"value": 2.3e-15, "with_the_methods'_highest_and_lowest_ionisation_energies": [2.1e-15, 2.3e-15]}, "kT = 3 eV": {"value": 9.4e-15, "with_the_methods'_highest_and_lowest_ionisation_energies": [8.7e-15, 9.4e-15]}, "kT = 5 eV": {"value": 3.6e-14, "with_the_methods'_highest_and_lowest_ionisation_energies": [3.4e-14, 3.6e-14]}, "kT = 10 eV": {"value": 1.3e-13, "with_the_methods'_highest_and_lowest_ionisation_energies": [1.3e-13, 1.3e-13]}}, "on_G₀W₀'s_levels": {"G₀W₀_levels_[binding_eV,kinetic_eV,electrons,make-up]": [[6.1, 16.5, 1, "83% Ti 4s"], [6.6, 95.3, 1, "94% Ti 3d"], [7.1, 95.9, 1, "95% Ti 3d"], [8.0, 42.3, 2, "66% N 2p"], [10.7, 47.1, 2, "46% N 2p"], [12.3, 38.6, 2, "64% C 2p"], [12.6, 29.3, 2, "52% C 2p, 45% H 1s"], [13.4, 31.3, 2, "53% C 2p, 36% H 1s"], [14.3, 26.8, 2, "57% C 2p, 33% H 1s"], [14.9, 30.6, 2, "56% C 2p, 21% H 1s"], [15.3, 32.0, 2, "54% C 2p, 20% N 2p"], [15.7, 24.7, 2, "59% C 2p, 26% H 1s"], [19.0, 38.5, 2, "30% C 2p, 29% H 1s"], [21.1, 39.0, 2, "39% C 2s, 33% H 1s"], [23.8, 37.8, 2, "52% C 2s, 26% H 1s"], [26.8, 46.5, 2, "38% N 2s, 32% C 2s"], [40.6, 64.2, 3, "99% Ti 3p", "DFT's"], [42.8, 64.5, 3, "99% Ti 3p", "DFT's"], [65.9, 36.4, 1, "99% Ti 3s", "DFT's"], [67.9, 36.5, 1, "99% Ti 3s", "DFT's"], [279.7, 435.5, 6, "99% C 1s", "DFT's"], [390.8, 601.4, 2, "100% N 1s", "DFT's"]], "BEB_cross_section_Å²": {"8 eV": 0.762, "10 eV": 1.98, "12 eV": 3.12, "15 eV": 5.11, "20 eV": 8.7, "30 eV": 13.4, "50 eV": 16.8, "70 eV": 17.4, "100 eV": 16.7, "200 eV": 13.1, "500 eV": 7.66, "1000 eV": 4.64}, "its_peak": {"eV": 68, "Å²": 17.4}, "BEB_rate_coefficient_for_Maxwellian_electrons_m³_per_s": {"kT = 2 eV": 2.2e-15, "kT = 3 eV": 9.8e-15, "kT = 5 eV": 4e-14, "kT = 10 eV": 1.5e-13}, "agreement": "Its first level, at 6.14 eV, is 6% above ωB97M-V's vertical ionisation energy. Its peak is 15% above that on Hartree–Fock's levels, and its rate at kT = 3 eV is 4% above theirs."}, "in_ωB97M-V": {"dipole_moment_D": 0.43, "mean_polarisability_Å³": 21.6}, "atoms_in_ωB97X-D3(BJ)_Å": "Ti 0.000 0.000 0.000; C 0.733 1.472 2.685; C 1.953 1.477 1.771; N 1.674 0.810 0.516; C 2.820 0.800 -0.371; H -0.119 1.994 2.214; H 0.417 0.440 2.921; H 0.942 1.978 3.640; H 2.272 2.526 1.593; H 2.802 0.988 2.293; H 3.690 0.274 0.072; H 3.156 1.824 -0.636; H 2.574 0.284 -1.317", "notes_on_the_results": {"doubts": ["The doublet of Ti(NEtMe) lies too close to its quartet to be sure of its spin."]}, "run_times": ["ωB97X-D3(BJ) relaxations of a neutral species, with its vibrations, and its single points in four functionals and with spin–orbit coupling, and its ions at that structure, its Hartree–Fock orbitals and its dipole in small fields, in PySCF (13 atoms): 2,623 s on 4 vCPUs (AMD EPYC).", "ωB97X-D3(BJ) single points of a neutral and its cation, with the neutral's Hartree–Fock orbitals and G0W0 levels, in PySCF (13 atoms): 310 s on 4 vCPUs (Intel Xeon)."]}